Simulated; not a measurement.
{"formula": "MnIr", "space_group": "P4/mmm", "property": "lattice thermal conductivity", "of": {"temperature_K": 600}, "method": {"name": "the phonons' Boltzmann equation with three-phonon, four-phonon and isotope scattering but none by electrons or spins, and wave-like tunnelling between branches, on forces from r²SCAN", "program": "The DFT code, phono3py 4.13 and FourPhonon 1.3, with our own scripts for the force constants", "known_error": "In our test on six metals, against the lattice's part in published calculations that have the electrons' scattering, three came within 15% and three were about 2 to 4 times too high, and four carbides and nitrides that we checked for their high values were 4 to 9 times too high."}, "notes": ["The conductivity is a mean over directions, for the perfect lattice as it is at 0 K, whether or not that survives to this temperature.", "The force constants were fitted to the forces in 78 randomly displaced supercells, without the long-range forces of Born charges, which need a gap.", "The forces are those of its antiferromagnetic order at 0 K. Heat that the spins carry is left out, and so is their scattering of phonons.", "In r²SCAN the crystal has no gap, or one of under 0.1 eV. Heat that electrons carry, which is most of a good metal's, is left out, and so is their scattering of phonons. In our test, InAs, InSb and black phosphorus, whose calculated gaps are under 0.1 eV, came within 13% of their measured conductivities. Cu, TiC and θ-TaN came within 15% of the lattice's part in published calculations that have that scattering, but W was 4 times as high. Al was about 2 to 3.5 times as high as published even without it.", "The strongest bonds set the cubic forces' share, which says little of a loosely held atom.", "The carriers' medians are weighted by the heat that each mode carries, and that of the free path needn't be the product of the other two. These medians follow whichever modes still carry the heat, so more scattering can raise them.", "Branches are counted from the lowest at each wavevector.", "The phonons' mesh has 11,875 wavevectors, and a listed mode's share of the heat is that of all its equivalent wavevectors together. The modes nearest Γ also stand for the longer waves that the mesh misses, so their shares, and those of the lowest frequencies, depend on the mesh.", "Tunnelling between branches is in the conductivity, and is left out of the shares of the heat and of the medians. Tunnelling isn't calculated again for any figure in grains, with one isotope or without four-phonon scattering.", "The grains' walls are taken to scatter every phonon.", "The heat capacity and the diffusivity too are the vibrations' alone.", "The supercells' electrons are smeared by 0.2 eV, which weakens any anomaly that comes from the Fermi surface.", "Wavevectors q are in the reciprocal axes of the conventional cell.", "The values leave out spin–orbit coupling.", "The remaining notes are on the crystal's structure and ground state.", "r²SCAN can give a metal moments that are too large, or that the real one lacks, and can choose the wrong order.", "r²SCAN's large moments on Mn made several metals' volumes over 5% too large in our tests."], "caution": "Some of these results are doubtful; see the notes after them.", "values": {"conductivity_W_per_m_K": 8.0, "conductivity_by_axis_W_per_m_K": {"a": 8.6, "b": 8.6, "c": 6.9}, "isotopically_pure_conductivity_W_per_m_K": 8.0, "conductivity_in_100_nm_grains_W_per_m_K": 6.0, "lattice_thermal_diffusivity_mm2_per_s": 2.7, "isochoric_heat_capacity_MJ_per_m3_K": 3.0, "heat_carriers": {"median_free_path_nm": 23, "median_speed_km_per_s": 2.4, "median_lifetime_ps": 8.4, "percent_of_heat_capacity_that_carries_half_the_heat": 2.7}, "frequency_below_which_heat_is_carried_cm-1": {"50%": 82, "90%": 155}, "percent_of_heat_by_frequency_cm-1": {"0 to 25": 11, "25 to 50": 13, "50 to 75": 18, "75 to 100": 27, "100 to 125": 13, "125 to 150": 7, "150 to 175": 3, "175 to 200": 1, "200 to 225": 4, "over 225": 3}, "percent_of_heat_by_branch": {"1": 35, "2": 21, "3": 36, "4": 5, "5": 3, "6": 1}, "modes_that_carry_the_most_heat": [{"branch": 3, "at": "q = (0, 0, 1/19)", "equivalent_wavevectors": 2, "frequency_cm-1": 22, "speed_km_per_s": 4.4, "lifetime_ps": 440, "percent_of_heat": 5.4}, {"branch": 3, "at": "q = (1/25, 0, 0)", "equivalent_wavevectors": 4, "frequency_cm-1": 26, "speed_km_per_s": 5.3, "lifetime_ps": 59, "percent_of_heat": 2.1}, {"branch": 1, "at": "q = (1/25, 0, 1/19)", "equivalent_wavevectors": 8, "frequency_cm-1": 18, "speed_km_per_s": 2.7, "lifetime_ps": 110, "percent_of_heat": 1.7}, {"branch": 3, "at": "q = (1/25, 0, 1/19)", "equivalent_wavevectors": 8, "frequency_cm-1": 36, "speed_km_per_s": 5.1, "lifetime_ps": 17, "percent_of_heat": 1.0}, {"branch": 3, "at": "q = (1/25, 1/25, 0)", "equivalent_wavevectors": 4, "frequency_cm-1": 34, "speed_km_per_s": 4.8, "lifetime_ps": 37, "percent_of_heat": 1.0}, {"branch": 1, "at": "q = (1/25, 1/25, 1/19)", "equivalent_wavevectors": 8, "frequency_cm-1": 23, "speed_km_per_s": 3.0, "lifetime_ps": 49, "percent_of_heat": 0.8}, {"branch": 3, "at": "q = (2/25, 1/25, 0)", "equivalent_wavevectors": 8, "frequency_cm-1": 55, "speed_km_per_s": 4.8, "lifetime_ps": 21, "percent_of_heat": 0.8}, {"branch": 1, "at": "q = (1/25, 0, 0)", "equivalent_wavevectors": 4, "frequency_cm-1": 14, "speed_km_per_s": 2.9, "lifetime_ps": 75, "percent_of_heat": 0.8}], "heat_capacity_weighted_anharmonic_linewidth_percent_of_frequency": 1.7, "cubic_forces_at_classical_thermal_displacements_percent_of_harmonic": 18, "four_phonon_percent_of_heat_carrying_phonons_scattering": 10, "tunnelling_percent_of_conductivity": 1}, "structure": {"cell": {"a": 2.739, "c": 3.613}, "sites": [["Mn", "1a", 0, 0, 0], ["Ir", "1d", 0.5, 0.5, 0.5]], "relaxed_in": "r²SCAN", "starting_structure": "a measured one from the Crystallography Open Database"}, "ground_state": {"method": "r²SCAN", "program": "dft", "energy_above_hull_meV_per_atom": 0, "magnetic_order": "antiferromagnetic"}, "notes_on_the_results": {"notes": ["Its phonons live so long that scattering by electrons, which is left out, may well dominate. So the conductivity may be several times too high, and fall too fast with temperature.", "The conductivity would be 16% higher without four-phonon scattering, and 7% lower in the relaxation-time approximation.", "Our own correction for the longest sound waves, which phono3py's mesh samples poorly, gives 6% of the conductivity.", "A separate calculation of its harmonic spectrum, by frozen waves, found no imaginary mode at its own wavevectors."]}, "run_times": {"this_property": ["Drawing of randomly displaced supercells: 1 s on 4 vCPUs (Intel Xeon).", "r²SCAN single point, 82 runs (spin-polarised): from 23 s (16 atoms, 4×4×4 k-mesh) to 7.6 min (32 atoms, 100 k-points) on 16 vCPUs, summing to 1.9 h.", "phono3py and FourPhonon, phonon Boltzmann transport with three-phonon scattering and randomly sampled four-phonon processes, after a fit of force constants to given forces (2 atoms, 11,875 three-phonon q-points): 7.1 min on 16 vCPUs (AMD EPYC).", "Together these used 33 vCPU-hours."]}}